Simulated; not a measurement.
{"material": "amorphous Si₆₄H₂₅C₁₁ at 2.160 g/cm³", "family": "covalent amorphous films", "design": {"base": "Si", "second": "H", "second_percent": 25, "third": "C", "third_percent": 11, "fourth": null, "fourth_percent": 0, "packing": 96}, "nominal_atomic_percent": {"C": 11.0, "H": 25.0, "Si": 64.0}, "method": "One cell of this glass, which learned potentials quenched from the melt and DFT then relaxed. One cell's values scatter about the glass's. Springs hindered gas molecules from forming while it was hot, and where there is Si they also hinder any O from bonding to C or H. The density is an input. So fast a quench leaves far more dangling bonds than a real film has, and the composition may really crystallise or unmix. VASP then calculated the cells in r²SCAN+rVV10 at one k-point, without spin. A cell counts as relaxed if no force is over 0.15 eV/Å. A learned potential proposes how the ions follow a strain or a field, and directions in which it slides are pinned. That can leave one cell's modulus a fifth too high. The moduli are Voigt's averages, an upper bound. Neighbours are counted within 0.4 Å of the sum of their covalent radii but not across four-membered rings, and their means are over the atoms other than hydrogen. The mean bond length averages each kind of bond's median, and leaves out bonds to hydrogen. The formation energy is from the elements' crystals and molecules, whose runs had their own cutoff and k-meshes, with no correction. The electrons' responses are plain r²SCAN's. The spectrum is of independent electrons on a finer mesh, with the empty bands raised by HSE06's shift. The index is at 633 nm, from ε∞ in a finite field, with that spectrum's dispersion. A defect's absorption can pull a cell's index below √ε∞.", "check_against_measurements": {"summary": "Against measurements on deposited films, at their measured densities, this method's mean error, and its root-mean-square error in a change, were: Young's modulus 15% high and 31% (9 cases, and 4 with no value); index 31% high and 76% (10 cases, and 7 with no value); dielectric constant κ 4% low and 23% (13 cases, and 1 with no value). Over amorphous materials of all sorts, they were 1% high and 2% for 50 bond lengths, and 1% high and 13% for 53 coordination numbers. The index did no better than predicting no change. No formation energy or thermal conductivity was compared.", "properties": {"Young's modulus": {"bar": "missed, with an error in a change of 31%, against a bar of 22% and 143% for predicting no change", "least_change_taken_as_resolved": "37%"}, "dielectric constant κ": {"bar": "missed, with an error in a change of 23%, against a bar of 15% and 40% for predicting no change", "least_change_taken_as_resolved": "27%"}, "mean bond length": {"bar": "missed, with an error in a change of 2.7% among films, against a bar of 2% and 22% for predicting no change", "least_change_taken_as_resolved": "4%"}, "mean coordination number": {"bar": "missed, with an error in a change of 13% (15% among films), against a bar of 10% and 69% for predicting no change", "least_change_taken_as_resolved": "17%"}}, "failed": {"refractive index": "an error in a change of 76%, against a bar of 3.5% and 18% for predicting no change"}}, "caution": "Some of these results are doubtful; see the notes after them.", "atoms_in_the_cell": {"C": 13, "H": 30, "Si": 76}, "density_g_per_cm3": 2.16, "youngs_modulus_gpa": 94.247, "mean_coordination": 3.854, "mean_bond_length_angstrom": 2.282, "formation_energy_ev_per_atom": 0.206, "pressure_gpa": -0.465, "bulk_modulus_gpa": 59.982, "shear_modulus_gpa": 38.06, "hse06_gap_between_levels_at_gamma_ev": 0.52, "failures": ["It gave no response to a field. Its ε∞ was very uneven or far too large, as a level in the gap can make it, and is left out."], "structure_from_the_learned_potential": {"cubic_cell_side_angstrom": 12.129, "positions_angstrom": {"C": [[4.856, 6.037, 11.708], [5.601, 1.04, 7.215], [1.754, 5.648, 0.706], [2.783, 5.311, 1.814], [10.594, 4.173, 8.25], [2.905, 2.587, 8.092], [11.075, 3.925, 9.665], [6.144, 6.316, 11.448], [5.362, 3.43, 9.384], [2.131, 2.038, 0.564], [2.527, 3.693, 9.11], [3.821, 6.229, 10.628], [0.715, 2.317, 0.104]], "H": [[10.322, 6.662, 8.959], [4.155, 5.496, 8.048], [2.646, 2.934, 0.901], [11.011, 5.115, 7.887], [2.508, 4.356, 2.273], [10.633, 3.03, 10.103], [10.808, 4.763, 10.315], [1.201, 2.543, 2.79], [1.68, 4.284, 8.753], [1.049, 0.117, 10.691], [10.699, 11.358, 1.797], [0.084, 2.697, 0.907], [9.502, 5.047, 6.023], [0.824, 6.006, 1.159], [0.025, 3.817, 9.706], [7.163, 10.674, 6.646], [11.333, 4.196, 1.93], [3.786, 1.243, 10.347], [0.694, 3.06, 11.437], [8.904, 6.422, 10.836], [2.344, 2.723, 7.164], [2.237, 3.25, 10.065], [2.157, 1.317, 1.381], [2.631, 1.599, 8.474], [9.512, 4.308, 8.253], [1.482, 4.724, 0.186], [6.461, 6.694, 10.483], [2.721, 1.615, 11.886], [6.939, 6.189, 0.041], [0.215, 1.292, 9.219]], "Si": [[3.708, 2.031, 4.543], [9.675, 8.749, 3.341], [2.903, 10.781, 6.931], [2.225, 6.828, 11.426], [6.72, 0.434, 10.758], [6.699, 11.005, 5.24], [4.238, 7.953, 9.799], [5.096, 1.764, 2.626], [3.852, 8.392, 2.249], [10.055, 0.481, 4.247], [10.358, 10.268, 10.62], [6.659, 4.609, 4.609], [8.811, 9.258, 9.171], [6.138, 8.151, 2.469], [10.96, 2.924, 6.883], [2.667, 9.788, 9.084], [0.723, 11.474, 6.641], [5.758, 11.956, 8.695], [8.511, 1.225, 0.742], [9.917, 0.469, 11.134], [8.62, 8.073, 5.367], [4.164, 10.798, 12.059], [9.588, 12.032, 7.843], [7.348, 5.864, 8.22], [9.191, 2.103, 2.85], [8.45, 1.304, 9.44], [12.078, 11.308, 1.199], [0.306, 9.626, 9.514], [7.35, 9.096, 0.7], [8.583, 10.873, 3.644], [0.319, 7.316, 10.103], [8.553, 5.331, 1.66], [10.291, 4.189, 2.998], [0.038, 0.706, 11.611], [4.524, 0.11, 5.913], [5.721, 9.327, 11.092], [3.468, 10.389, 3.365], [5.392, 3.08, 0.716], [12.029, 9.008, 3.275], [1.312, 2.373, 4.256], [7.234, 3.686, 9.589], [1.1, 5.894, 5.995], [1.279, 7.655, 4.506], [4.779, 2.664, 7.727], [8.204, 5.782, 6.025], [5.714, 7.691, 8.028], [9.242, 1.453, 6.196], [0.838, 7.408, 7.788], [11.731, 0.923, 7.913], [7.41, 11.315, 1.624], [6.564, 9.762, 8.928], [3.448, 5.744, 5.392], [7.661, 3.437, 0.031], [2.996, 9.133, 5.336], [0.445, 9.068, 0.998], [10.915, 8.237, 11.754], [4.724, 3.858, 5.683], [4.587, 5.168, 1.216], [11.863, 9.401, 7.231], [4.008, 4.814, 9.357], [6.444, 8.686, 4.702], [7.026, 2.401, 3.855], [5.051, 11.629, 2.011], [8.957, 6.967, 9.449], [1.195, 10.997, 3.108], [2.905, 6.539, 3.239], [3.779, 11.692, 9.952], [6.982, 1.213, 5.891], [9.193, 7.652, 1.182], [9.56, 9.646, 7.03], [2.691, 8.924, 0.32], [11.932, 4.065, 5.035], [6.41, 5.818, 2.622], [5.138, 2.156, 10.747], [0.256, 0.309, 4.591], [4.713, 7.675, 5.93]]}}, "structure_relaxed_by_dft": {"cubic_cell_side_angstrom": 12.129, "positions_angstrom": {"C": [[4.906, 5.999, 11.733], [5.558, 1.024, 7.163], [1.763, 5.621, 0.747], [2.795, 5.304, 1.862], [10.568, 4.18, 8.278], [2.872, 2.644, 7.993], [11.001, 3.901, 9.707], [6.188, 6.302, 11.457], [5.344, 3.39, 9.37], [2.131, 2.061, 0.6], [2.483, 3.662, 9.103], [3.85, 6.177, 10.657], [0.708, 2.337, 0.133]], "H": [[10.331, 6.758, 8.789], [4.117, 5.459, 8.066], [2.639, 2.958, 0.959], [11.023, 5.118, 7.937], [2.534, 4.354, 2.352], [10.491, 3.028, 10.129], [10.776, 4.759, 10.353], [1.093, 2.533, 2.776], [1.628, 4.273, 8.791], [1.027, 0.127, 10.677], [10.722, 11.34, 1.808], [0.074, 2.7, 0.948], [9.509, 4.986, 5.98], [0.819, 5.965, 1.194], [12.072, 3.712, 9.764], [7.251, 10.61, 6.651], [11.388, 4.226, 1.93], [3.709, 1.352, 10.372], [0.682, 3.102, 11.483], [9.014, 6.428, 10.76], [2.36, 2.898, 7.055], [2.19, 3.137, 10.018], [2.155, 1.323, 1.408], [2.527, 1.635, 8.262], [9.488, 4.355, 8.251], [1.51, 4.696, 0.214], [6.512, 6.627, 10.472], [2.726, 1.649, 11.915], [6.985, 6.233, 0.058], [0.098, 1.387, 9.274]], "Si": [[3.718, 2.093, 4.461], [9.7, 8.74, 3.329], [3.035, 10.749, 7.094], [2.26, 6.808, 11.484], [6.555, 0.261, 10.657], [6.806, 10.943, 5.239], [4.315, 7.87, 9.847], [5.152, 1.76, 2.58], [3.88, 8.441, 2.268], [10.136, 0.468, 4.312], [10.28, 10.238, 10.699], [6.686, 4.609, 4.578], [8.778, 9.29, 9.156], [6.169, 8.177, 2.437], [10.933, 2.953, 6.877], [2.501, 9.203, 8.895], [0.846, 11.524, 6.758], [5.521, 11.864, 8.59], [8.561, 1.256, 0.821], [9.89, 0.461, 11.183], [8.675, 8.051, 5.357], [4.122, 10.818, 11.888], [9.602, 12.011, 7.898], [7.365, 5.822, 8.201], [9.286, 2.097, 2.906], [8.362, 1.199, 9.489], [12.102, 11.33, 1.206], [0.245, 9.665, 9.619], [7.38, 9.144, 0.664], [8.646, 10.883, 3.626], [0.333, 7.33, 10.2], [8.551, 5.31, 1.666], [10.347, 4.219, 3.005], [0.024, 0.731, 11.617], [4.503, 0.125, 5.823], [5.738, 9.36, 11.051], [3.492, 10.454, 3.355], [5.38, 3.065, 0.671], [12.061, 9.042, 3.275], [1.313, 2.428, 4.24], [7.235, 3.63, 9.574], [1.17, 5.991, 6.036], [1.336, 7.727, 4.517], [4.771, 2.662, 7.697], [8.23, 5.758, 5.998], [5.735, 7.649, 8.016], [9.254, 1.414, 6.24], [0.877, 7.528, 7.888], [11.74, 0.965, 7.931], [7.42, 11.358, 1.617], [6.519, 9.754, 8.862], [3.49, 5.766, 5.381], [7.662, 3.423, 0.041], [3.05, 9.22, 5.346], [0.475, 9.088, 0.989], [10.916, 8.207, 11.799], [4.762, 3.876, 5.67], [4.595, 5.14, 1.236], [11.876, 9.495, 7.306], [3.977, 4.77, 9.382], [6.504, 8.645, 4.678], [7.074, 2.394, 3.845], [5.027, 11.644, 1.89], [8.985, 6.991, 9.377], [1.208, 11.056, 3.134], [2.934, 6.579, 3.245], [3.366, 11.839, 9.798], [6.963, 1.16, 5.858], [9.177, 7.634, 1.184], [9.573, 9.673, 7.026], [2.728, 8.907, 0.32], [11.964, 4.137, 5.068], [6.41, 5.829, 2.607], [5.111, 2.08, 10.713], [0.345, 0.34, 4.684], [4.745, 7.697, 5.921]]}}, "notes_on_the_results": {"known_limit": "A later test found that the cells of amorphous Si₆₄H₂₅C₁₁ at 2.160 g/cm³ (a packing of 96) have partly unmixed. On average, Si is 91% of the atoms in a cell's richer half and 45% in the other, where a random mix would give about 71% and 57%. The means over the cells may therefore depend on their size, and needn't be a uniform film's. "}, "run_times": ["melt and quenches on learned NEPs in LAMMPS, and an anneal on PET-MAD-S 1.6, 6 runs (119 to 122 atoms): 6,171 to 6,600 s each on 4 vCPUs (AMD EPYC).", "r²SCAN+rVV10 relaxation in VASP, 6 runs (119 to 122 atoms): 599 to 1,313 s each on 16 vCPUs (AMD EPYC).", "r²SCAN response to a field in VASP, 4 runs (119 to 122 atoms): 1,068 to 3,599 s each on 16 vCPUs (AMD EPYC, Intel Xeon).", "r²SCAN+rVV10 force constants in VASP, 4 runs (119 to 122 atoms): 490 to 990 s each on 16 vCPUs (AMD EPYC, Intel Xeon).", "r²SCAN+rVV10 elastic constants in VASP, 6 runs (119 to 122 atoms): 852 to 1,840 s each on 16 vCPUs (AMD EPYC, Intel Xeon).", "HSE06 levels in VASP, 4 runs (119 to 122 atoms): 110 to 163 s each on 16 vCPUs (AMD EPYC, Intel Xeon).", "r²SCAN optical spectrum in VASP, 4 runs (119 to 122 atoms): 486 to 1,027 s each on 16 vCPUs (AMD EPYC)."]}